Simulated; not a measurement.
{"formula": "SrSnF6", "space_group": "Fm-3m", "property": "point defect", "of": {"defect": "F vacancy"}, "method": {"name": "DD-RSH-CAM supercell at one k-point, with the atoms held where r²SCAN left them after a search in PBEsol, and corrected for its size", "program": "VASP 6.6.1, with our DFT code for the band gap and the permittivities, and pydefect 0.10.1 for the correction", "known_error": "Seven anion vacancies' levels were 0.2 eV from measured ones on average."}, "notes": ["Charges from +1 to −1 were calculated, in a supercell of 48 atoms whose images lie 10.7 Å apart. There, at one mean-value k-point, away from Γ, VASP relaxed seven defect structures with PBEsol, and then, with r²SCAN, the best at each charge that the defect held. A relaxation stops, often at its first step in the second functional, once it is predicted to gain under 4 meV more in the first or 8 meV in the second, and that gain is counted. One that runs out of steps may have up to 50 meV left. The size correction (after Kumagai and Oba) uses a static permittivity of 4.3.", "VASP then ran DD-RSH-CAM on three of the defect's structures and on the perfect cell, with the atoms held. Those are the states that were stable in r²SCAN or might become so, and the hybrid hasn't tested any other charge. The valence-band top is the perfect cell's highest level, moved by r²SCAN's step from its k-point to the true top, and the gap of 13.6 eV is DD-RSH-CAM's by our DFT code. These values leave out spin–orbit coupling, which hardly changes the ground state's gap. DD-RSH-CAM's share of exact exchange falls from 100% at short range to 56% at long range, which is the inverse of the crystal's electronic permittivity, and is half way between at 0.4 Å.", "In our tests on seven alkali halides, DD-RSH-CAM's gap was within 0.45 eV of the measured one in five, and 0.8 and 1.3 eV too wide in the two fluorides. So this gap may be too wide, and levels may lie nearer one edge or both than is given.", "The remaining notes are on the crystal's structure and ground state.", "The gap of a halide in r²SCAN is typically 25 to 35% too narrow, by our tests."], "caution": "Some of these results are doubtful; see the notes after them.", "structure": {"cell": {"a": 8.756}, "sites": [["Sr", "4a", 0, 0, 0], ["Sn", "4b", 0.5, 0.5, 0.5], ["F", "24e", 0.275, 0, 0]], "relaxed_in": "r²SCAN", "starting_structure": "a calculated one, made by putting other elements into a structure from the Materials Project or the Crystallography Open Database and relaxing it with the learned potential PET-OMat"}, "values": {"host_band_gap_eV": 13.64, "stable_charges": [1, 0, -1], "transition_levels": [{"charges": "+1/0", "above_valence_band_eV": 9.25, "below_conduction_band_eV": 4.39}, {"charges": "0/-1", "above_valence_band_eV": 10.51, "below_conduction_band_eV": 3.12}]}, "ground_state": {"method": "r²SCAN", "program": "our DFT code", "energy_above_hull_meV_per_atom": 16, "magnetic_order": "none"}, "notes_on_the_results": {"notes": ["As the Fermi level rises through the gap, the defect's charge goes from +1 to 0, then −1. (+1/0) lies 9.25 eV above the valence-band top and 4.39 eV below the conduction-band bottom. (0/−1) lies 10.51 eV above the valence-band top and 3.12 eV below the conduction-band bottom.", "Counting from the valence-band top, the study from r²SCAN's energies, in HSE06's gap of 8.1 eV, has (+1/0) at 5.16 eV; (0/−1) at 6.32 eV. That puts (+1/0) 2.93 eV and (0/−1) 1.77 eV below HSE06's conduction-band bottom.", "At a charge of +1, its nearest Sn (at first 1.97 Å away) moves about 0.15 Å outwards. At a charge of 0, with one unpaired electron and 63% of the atoms' spin on one Sn, its nearest Sn (at first 1.97 Å away) moves about 0.15 Å inwards. At a charge of −1, its nearest Sn (at first 1.97 Å away) moves about 0.45 Å inwards.", "At a charge of 0, DD-RSH-CAM leaves a force of 1.4 eV/Å, net of any in the perfect cell, on an atom, so that state might gain up to some tenths of an eV by relaxing.", "The remaining notes are on the crystal's structure and ground state.", "The crystal lies 16 meV per atom above another structure of this formula, one from our own calculations in space group P4_2/m."]}, "run_times": {"this_property": ["Our DFT code, r²SCAN DFPT permittivity and Born charges with their ground state (8 atoms, 4×4×4 k-mesh, further k-points of its own for the field's response): 17 s on 4 vCPUs (AMD EPYC).", "Our DFT code, RPA@r²SCAN dielectric matrix at one q-point with its ground state (8 atoms, 4 k-points, 700 empty bands, 150 eV screening cutoff): 11 s on 16 vCPUs (Intel Xeon).", "Our DFT code, DD-RSH-CAM single point (8 atoms, 3×3×3 k-mesh): 12 s on 16 vCPUs (Intel Xeon).", "Our DFT code, HSE06 single point (8 atoms, 3×3×3 k-mesh): 7 s on 16 vCPUs (AMD EPYC).", "Our DFT code, r²SCAN single point with band energies (8 atoms, 5×5×5 k-mesh, bands at 4 k-points): 7 s on 4 vCPUs (AMD EPYC).", "Our DFT code, r²SCAN DFPT Γ-point phonons, permittivity and Born charges with their ground state (8 atoms, 4×4×4 k-mesh, further k-points of its own for the field's response): 36 s on 4 vCPUs (AMD EPYC).", "pydefect, finite-size charge corrections, 8 runs: 2 s each on 4 vCPUs (AMD EPYC), summing to 16 s.", "Its runs, timed or not, include those on the perfect crystal, and the semilocal search for the defect's structures."]}}